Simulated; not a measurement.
{"formula": "Y2Mg3Cu", "space_group": "P6_3/mmc", "property": "plasma frequency and Fermi velocity", "method": {"name": "r²SCAN", "program": "The DFT code and BoltzTraP2 26.3.1", "known_error": "In our tests on 28 metals, its plasma frequencies missed the measured ones by 13% in the median and were mostly too high, most of all in the magnets Fe and FeSn, at 1.7 and 2.6 times the measured."}, "notes": ["BoltzTraP2 interpolated the bands from 2760 irreducible k-points. The sums over the Fermi surface are at 300 K, without spin–orbit coupling. The plasma frequency is Drude's, unscreened. All electrons are taken to have one mean free path λ, which isn't calculated. Correlations that make electrons heavier are left out."], "structure": {"cell": {"a": 5.893, "c": 9.289}, "sites": [["Y", "4f", "1/3", "2/3", 0.0589], ["Mg", "6h", 0.8365, 0.673, 0.25], ["Cu", "2a", 0, 0, 0]], "relaxed_in": "r²SCAN", "starting_structure": "a calculated one from the Alexandria database"}, "values": {"plasma_frequency_eV": 3.16, "rms_fermi_velocity_1e5_m_per_s": 3.16, "resistivity_times_mean_free_path_1e-16_ohm_m2": 16.4, "lowest_plasma_frequency_eV": 2.79, "highest_plasma_frequency_eV": 3.32, "resistivity_times_mean_free_path_along_best_axis_1e-16_ohm_m2": 14.8, "resistivity_times_mean_free_path_along_worst_axis_1e-16_ohm_m2": 20.9}, "ground_state": {"method": "r²SCAN", "program": "dft", "energy_above_hull_meV_per_atom": 92, "magnetic_order": "none"}, "notes_on_the_results": {"notes": ["The plasma frequency is 3.32 eV in the ab plane and 2.79 along c, with a root mean square of 3.16. On their own k-mesh, these sums have 0.89 states per eV and atom at the Fermi level.", "The resistivity times λ is 14.8 × 10⁻¹⁶ Ω m² in the ab plane and 20.9 along c, with a harmonic mean of 16.4."]}, "run_times": {"this_property": ["r²SCAN single point with band energies (12 atoms, 245 k-points, bands at 30 k-points): 26 s on 4 vCPUs (Intel Xeon).", "r²SCAN single point with band energies, 12 runs (12 atoms, 245 k-points): from 10 s (bands at 64 k-points) to 70 s (bands at 920 k-points) on 16 vCPUs (Intel Xeon), summing to 6.4 min.", "BoltzTraP2, band interpolation and Boltzmann transport, 6 runs (12 atoms, 11 bands): from 3 s (30 irreducible k-points) to 68 s (2,760 irreducible k-points) on 4 vCPUs (AMD EPYC), summing to 92 s.", "Together these used 1.8 vCPU-hours."]}}